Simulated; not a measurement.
{"formula": "Cs6Au2BrCl3", "space_group": "C2/m", "property": "Mössbauer parameters", "of": {"nucleus": "197Au"}, "method": {"name": "r²SCAN+rVV10", "program": "dft", "known_error": "Those of linear gold(I) were 11 to 38% too small, and those of square-planar gold(III) up to 1.9 mm/s off, most of all where the measured one is near zero."}, "notes": ["Spin–orbit coupling is left out, which can move the gradients at and beside Au. In our tests it moved some heavy elements' by next to nothing, and Bi's in Bi₂Se₃ by over half.", "The line was fitted to shifts from −1.47 to +2.45 mm/s, so one outside that range may be further off.", "The remaining notes are on the crystal's structure and ground state.", "In our tests on compounds of Rh, Ir, Pd, Pt or Au with oxygen or a halogen, the gap in r²SCAN+rVV10 was typically 30 to 50% narrower than HSE06's, which may itself be too wide."], "values": {"sites": {"Au": {"isomer_shift_mm_per_s": null, "quadrupole_splitting_mm_per_s": 0.13, "Vzz_1e21_V_per_m2": 1.2, "asymmetry": 0.03, "Vzz_axis": "at 52° to its shortest bond (to Cs)"}}}, "structure": {"cell": {"a": 21.758, "b": 4.961, "c": 10.005, "beta": 103.8}, "sites": [["Cs", "4i", 0.1637, 0, 0.5931], ["Cs", "4i", 0.1698, 0, 0.0805], ["Cs", "4i", 0.4983, 0, 0.2574], ["Au", "4i", 0.3322, 0, 0.6621], ["Br", "2a", 0, 0, 0], ["Cl", "2c", 0, 0, 0.5], ["Cl", "4i", 0.3339, 0, 0.1637]], "relaxed_in": "r²SCAN+rVV10", "starting_structure": "a calculated one from the Alexandria database"}, "ground_state": {"method": "r²SCAN+rVV10", "program": "dft", "energy_above_hull_meV_per_atom": 65, "magnetic_order": "none"}, "notes_on_the_results": {"notes": ["The parameters are for atoms at rest. Velocities are for the γ ray of 77.3 keV. The splitting has the sign of eQVzz, for the ground level's tabulated quadrupole moment Q of +547 mb (Stone, IAEA, INDC(NDS)-0833, 2021).", "At Au the isomer shift comes out as +8.82 mm/s.", "By Löwdin's projections in the DFT code, Au's d orbitals hold 9.83 electrons, and dxy + dx²−y² − (dxz + dyz)/2 − dz² is 0.00, with z along the axis of Vzz. These counts move charge from anions to cations, so they compare only between sites with like neighbours, and to about 0.03 electron. A positive imbalance makes Vzz more positive, but uneven p orbitals, which aren't counted, often outweigh it.", "The isomer shift is against a source in Pt, from the density at the nucleus by a straight line that is fitted to the measured shifts of 12 sites. It misses those by nearly a fifth of their range, so the shift isn't given as a value."]}, "run_times": {"this_property": ["r²SCAN+rVV10 single point with electric field gradients (12 atoms, 96 k-points): 42 s on 4 vCPUs (Intel Xeon).", "r²SCAN+rVV10 single point (12 atoms, 96 k-points): 20 s on 16 vCPUs (Intel Xeon).", "Together these used 8.1 vCPU-minutes."]}}